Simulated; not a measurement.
{"formula": "WRu3", "space_group": "P-6m2", "property": "core-level shift in X-ray photoemission", "of": {"line": "Ru 3d", "reference": "ruthenium, in space group 194"}, "method": {"name": "r²SCAN without spin–orbit coupling, with a core electron lifted to the Fermi level on one atom in a supercell of 36 atoms, and the valence electrons relaxed (ΔSCF). Our own script subtracts the reference crystal's result", "program": "VASP 6.6.1", "known_error": "In our tests on 43 lines of metals it missed the measured shifts by 0.3 eV on average, and Pd's and Pt's in intermetallics were about 0.6 too high."}, "notes": ["The sites of Ru are numbered as the structure lists them, and a value without a site is the mean over its atoms.", "A positive shift is a higher binding energy than the reference's. The initial-state part is from the level's depth in the ground state, and the screening part is positive where the hole is screened less well than in the reference. Satellites, vibrations and surfaces are left out.", "The level's depth is from the crystal's own cell, and the screening part from two runs of the supercell with the same settings, with the hole and without. There the hole's atom is a species of its own, and the others may have softer PAW files.", "The reference was calculated at its measured structure."], "caution": "The crystal's structure or ground state is in some doubt; see the notes after the results.", "values": {"binding_energy_from_the_fermi_level_eV": 279.81, "binding_energy_shift_eV": -0.19, "initial_state_part_eV": -0.19, "screening_part_eV": 0.01, "binding_energy_from_the_fermi_level_by_site_eV": {"Ru1": 279.96, "Ru2": 279.74}, "binding_energy_shift_by_site_eV": {"Ru1": -0.04, "Ru2": -0.26}, "initial_state_part_by_site_eV": {"Ru1": -0.03, "Ru2": -0.28}, "screening_part_by_site_eV": {"Ru1": -0.02, "Ru2": 0.02}, "counted_from": "the Fermi level", "reference_counted_from": "the Fermi level"}, "structure": {"cell": {"a": 2.737, "c": 8.707}, "sites": [["W", "1a", 0, 0, 0], ["Ru", "1b", 0, 0, 0.5], ["Ru", "2h", "1/3", "2/3", 0.2563]], "relaxed_in": "r²SCAN", "starting_structure": "an ordered model of a disordered alloy, made by putting other elements into a structure from the Materials Project or the Crystallography Open Database and relaxing it with the learned potential PET-OMat"}, "ground_state": {"method": "r²SCAN", "program": "our DFT code", "energy_above_hull_meV_per_atom": 131, "magnetic_order": "none"}, "notes_on_the_results": {"notes": ["The remaining notes are on the crystal's structure and ground state.", "The crystal lies 131 meV per atom above another structure of this formula, one from the Materials Project in space group P6_3/mmc."]}, "run_times": {"this_property": ["VASP, r²SCAN ground state with its core levels, 2 runs: 35 s (2 atoms, 9,216 k-points) and 2.8 min (4 atoms, 4,608 k-points) on 16 vCPUs (AMD EPYC).", "VASP, r²SCAN ΔSCF core-level binding energy from a ground state and a core-hole run, 3 runs (36 atoms, 4×4×4 k-mesh): 6.1 to 7.8 min each on 16 vCPUs (AMD EPYC), summing to 21 min.", "Together these used 6.5 vCPU-hours.", "Its runs, timed or not, include those on its reference."]}}